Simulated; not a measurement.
{"formula": "Mg2Pd2Pt4P", "space_group": "I4/mmm", "property": "optical response and colour of a metal", "method": {"name": "r²SCAN", "program": "dft", "known_error": "In our tests on 21 metals, its reflectance near 633 nm missed the measured one by 4 percentage points in the median, but by 19 to 28 in copper, TiN and AuAl₂, and in an earlier test by 38 in VN."}, "notes": ["The spectrum is that of independent particles, without local fields or spin–orbit coupling. The free electrons' damping isn't calculated, but taken as 0.1 eV. The transitions between bands are smeared by 0.1 eV, and their lifetimes, which would smooth peaks and dips, are left out.", "A reflectance is a flat surface's at normal incidence, and the colour is that of its mirror reflection in daylight. They and ε are means over polarisations. The film is free-standing and has that mean ε, and the sunlight is AM1.5G. The sphere is far smaller than the wavelength, and a value for a range is a mean over photon energy.", "The lowest plasmon is taken as the first energy at which ε₁ rises through zero with an ε₂ under 2, or under 5 if that zero is sharp. The strongest peak of energy loss can lie far higher. Over 8 eV ε₁ often grazes zero, so the plasmon can be many eV wide, and another zero could have counted. Its energy hasn't been tested against measurement."], "structure": {"cell": {"a": 5.867, "c": 8.415}, "sites": [["Mg", "4d", 0, 0.5, 0.25], ["Pd", "4e", 0, 0, 0.2642], ["Pt", "8h", 0.2661, 0.2661, 0], ["P", "2a", 0, 0, 0]], "relaxed_in": "r²SCAN", "starting_structure": "a calculated one from the Alexandria database"}, "values": {"unscreened_plasma_energy_of_free_electrons_eV": 3.96, "least_unscreened_plasma_energy_over_polarisations_eV": 3.88, "polarisation_of_plasmon_and_onset": "none, as they are those of the mean ε", "lowest_plasmon_eV": 16.74, "interband_onset_eV": null, "reflectance_percent": {"450 nm": 52, "550 nm": 55, "633 nm": 59, "650 nm": 58}, "permittivity_at_633_nm": {"ε1": -5.3, "ε2": 18}, "interband_ε2": {"0.5 eV": 49, "0.75 eV": 44, "1 eV": 40, "1.25 eV": 35, "1.5 eV": 32, "2 eV": 18, "3 eV": 9.9, "5 eV": 6.2}, "plasmonic_quality_−ε1/ε2_at_633_nm": 0.29, "colour_CIELAB": {"L*": 79, "a*": 4, "b*": 4, "C*": 5}, "sunlight_absorbed_by_an_opaque_piece_percent": 40, "daylight_through_a_10_nm_film_percent": 29, "width_of_hyperbolic_range_eV": 0.0, "absorption_of_a_small_sphere_in_water_um2_per_um3": {"400 to 700 nm": 20, "700 to 1350 nm": 4.6}, "mean_interband_ε2_from_800_to_2500_nm": 39}, "ground_state": {"method": "r²SCAN", "program": "dft", "energy_above_hull_meV_per_atom": 44, "magnetic_order": "none"}, "notes_on_the_results": {"notes": ["The free electrons' plasma energy is 3.96 eV (3.9 across c and 4.1 along c). The mean ε₁ first rises through zero at 4.14 eV, but with an ε₂ of 7.3 that is too damped to count as a plasmon. The lowest zero that is sharp, or has little loss, is the plasmon at 16.74 eV.", "The mean ε₂ of the transitions between bands is already over 1 at 0.3 eV, the lowest energy that is looked at, so no onset is given. A clear window, in which it stays under 1 just above the plasmon, is looked for only where the plasmon lies under 5 eV.", "The absorption of a small sphere of it in water has no strong, clear peak between 0.5 and 5 eV, but rises to 65 μm² per μm³ by 5 eV. The sphere's plasmon needs ε₁ near −3.5 and a small ε₂.", "From 3.37 eV to 5.66 eV, ε₁ is negative for one polarisation and positive for another, and that is the widest of several such stretches. But to count as hyperbolic it has to be larger in size than ε₂ in both, and no such range is 0.05 eV wide. Within that stretch it comes nearest at 4.72 eV, where ε is −0.70 + 6.9i across c and 0.69 + 6.7i along c."]}, "run_times": {"this_property": ["r²SCAN single point with independent-particle optics (9 atoms, 432 k-points, 144 bands, k·p interpolation between the k-points): 86 s on 4 vCPUs (AMD EPYC)."]}}